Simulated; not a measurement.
{"formula": "Tl2TeBr6", "space_group": "P4/mnc", "property": "formation and cohesive energy", "units": {"formation energy": "eV per atom", "cohesive energy": "eV per atom"}, "notes": ["The measured volume is a single paper's, mostly at room temperature, and other papers' can differ from it by 1 or 2%.", "These energies are for 0 K, without zero-point motion, and without spin–orbit coupling unless their method names it.", "The starting structure is a measured one from the Crystallography Open Database, with 18 atoms in the primitive cell.", "A method without structure_from relaxed the crystal itself. Its time sums all of its runs on this crystal, with any search of magnetic orders. A method with structure_from starts from that ground state, whose runs its time leaves out, and so does one with relaxed_again_from, which then relaxes the crystal by its own method. Runs on elements and free atoms, which many crystals share, are mostly left out too. Machines differ, so like runs' times can differ severalfold. K-points are counted before symmetry."], "caution": "Some of these results are doubtful; see the notes after them.", "calculated": {"the local density approximation": [{"method": "LDA", "program": "our DFT code", "notes": ["Its PAW files were made for PBE, and in tests two programs' LDA formation energies typically differed by 0.01 eV per atom, and by 0.02 in oxides."], "values": {"formation energy": -0.549}, "volume_above_measured_percent": -9.9, "vCPU_hours": 0.29, "longest_run": "Our DFT code, LDA single point with band energies (18 atoms, 36 k-points, bands at 23 k-points): 39 s on 4 vCPUs (Intel Xeon)"}], "GGAs": [{"method": "AM05", "program": "VASP 6.6.1", "values": {"formation energy": -0.58}, "volume_above_measured_percent": 4.3}, {"method": "BLYP", "program": "our DFT code", "caution": "Some of these results are doubtful; see the notes after them.", "values": {"formation energy": -0.648}, "volume_above_measured_percent": 25.2, "vCPU_hours": 0.26, "longest_run": "Our DFT code, BLYP single point with band energies (18 atoms, 18 k-points, bands at 26 k-points): 41 s on 4 vCPUs (Intel Xeon)", "notes_on_the_results": {"notes": ["Its relaxation moved far from the starting structure, so its bonding may differ from the real crystal's."]}}, {"method": "PBE", "program": "VASP 6.6.1", "values": {"formation energy": -0.625}, "volume_above_measured_percent": 9.3}, {"method": "PBE", "program": "our DFT code", "values": {"formation energy": -0.625}, "volume_above_measured_percent": 9.4, "vCPU_hours": 0.33, "longest_run": "Our DFT code, PBE single point with band energies (18 atoms, 18 k-points, bands at 29 k-points): 44 s on 4 vCPUs (Intel Xeon)"}, {"method": "PBEsol", "program": "our DFT code", "values": {"formation energy": -0.578}, "volume_above_measured_percent": -3.4, "vCPU_hours": 0.36, "longest_run": "Our DFT code, PBEsol single point with band energies (18 atoms, 16 k-points, bands at 31 k-points): 36 s on 4 vCPUs (Intel Xeon)"}, {"method": "PBEsol", "program": "VASP 6.6.1", "values": {"formation energy": -0.579}, "volume_above_measured_percent": -3.4}, {"method": "revPBE", "program": "our DFT code", "caution": "Some of these results are doubtful; see the notes after them.", "values": {"formation energy": -0.637}, "volume_above_measured_percent": 27.9, "vCPU_hours": 0.3, "longest_run": "Our DFT code, revPBE single point with band energies (18 atoms, 18 k-points, bands at 26 k-points): 40 s on 4 vCPUs (Intel Xeon)", "notes_on_the_results": {"notes": ["Its relaxation moved far from the starting structure, so its bonding may differ from the real crystal's."]}}, {"method": "RPBE", "program": "our DFT code", "caution": "Some of these results are doubtful; see the notes after them.", "values": {"formation energy": -0.649}, "volume_above_measured_percent": 31.9, "vCPU_hours": 0.26, "longest_run": "Our DFT code, RPBE relaxation (18 atoms, 18 k-points, 8 steps): 41 s on 4 vCPUs (Intel Xeon)", "notes_on_the_results": {"notes": ["Its relaxation moved far from the starting structure, so its bonding may differ from the real crystal's."]}}], "GGAs with dispersion forces": [{"method": "BEEF-vdW", "program": "VASP 6.6.1", "values": {"formation energy": -0.676}, "volume_above_measured_percent": 15.8}, {"method": "optB86b-vdW", "program": "VASP 6.6.1", "values": {"formation energy": -0.617}, "volume_above_measured_percent": -1.2}, {"method": "optB88-vdW", "program": "VASP 6.6.1", "values": {"formation energy": -0.636}, "volume_above_measured_percent": 0.5}, {"method": "PBE+D3", "program": "our DFT code", "caution": "Some of these results are doubtful; see the notes after them.", "values": {"formation energy": -0.648}, "volume_above_measured_percent": 4.2, "vCPU_hours": 0.29, "longest_run": "Our DFT code, PBE+D3 relaxation (18 atoms, 18 k-points, 16 steps): 71 s on 4 vCPUs (Intel Xeon)"}, {"method": "rev-vdW-DF2", "program": "VASP 6.6.1", "values": {"formation energy": -0.62}, "volume_above_measured_percent": -0.6}, {"method": "revPBE+D3", "program": "our DFT code", "caution": "Some of these results are doubtful; see the notes after them.", "values": {"formation energy": -0.712}, "volume_above_measured_percent": 5.0, "vCPU_hours": 0.23, "longest_run": "Our DFT code, revPBE+D3 relaxation (18 atoms, 18 k-points, 13 steps): 40 s on 4 vCPUs (Intel Xeon)", "notes_on_the_results": {"notes": ["Its relaxed structure has space group Fm-3m."]}}, {"method": "rVV10", "program": "VASP 6.6.1", "values": {"formation energy": -0.609}, "volume_above_measured_percent": 0.5}, {"method": "vdW-DF-cx", "program": "VASP 6.6.1", "values": {"formation energy": -0.601}, "volume_above_measured_percent": -2.8}, {"method": "vdW-DF2", "program": "VASP 6.6.1", "values": {"formation energy": -0.675}, "volume_above_measured_percent": 11.5}, {"method": "vdW-DF3-opt2", "program": "VASP 6.6.1", "values": {"formation energy": -0.613}, "volume_above_measured_percent": -2.2}], "meta-GGAs": [{"method": "LAK", "program": "VASP 6.6.1", "values": {"formation energy": -0.741}, "volume_above_measured_percent": 5.4}, {"method": "MS2", "program": "VASP 6.6.1", "values": {"formation energy": -0.587}, "volume_above_measured_percent": 1.8}, {"method": "OFR2", "program": "VASP 6.6.1", "notes": ["In our tests this functional took one or more elements, which it isn't run on, to energies that seem too low by over 0.1 eV per atom. A compound could do the same."], "values": {"formation energy": -0.628}, "volume_above_measured_percent": -3.0}, {"method": "revTPSS", "program": "VASP 6.6.1", "notes": ["In our tests this functional took one or more elements, which it isn't run on, to energies that seem too low by over 0.1 eV per atom. A compound could do the same."], "values": {"formation energy": -0.611}, "volume_above_measured_percent": 2.4}, {"method": "r²SCAN", "program": "our DFT code", "values": {"formation energy": -0.7, "cohesive energy": 2.3}, "volume_above_measured_percent": 2.6, "vCPU_hours": 0.38, "longest_run": "Our DFT code, r²SCAN single point with band energies (18 atoms, 18 k-points, bands at 10 k-points): 39 s on 4 vCPUs (Intel Xeon)"}, {"method": "r²SCAN", "program": "VASP 6.6.1", "values": {"formation energy": -0.704, "cohesive energy": 2.3}, "volume_above_measured_percent": 2.4}, {"method": "r²SCAN", "program": "ABINIT 10.8.3", "values": {"formation energy": -0.701}, "volume_above_measured_percent": 2.5}, {"method": "r²SCAN+D3", "program": "our DFT code", "caution": "Some of these results are doubtful; see the notes after them.", "values": {"formation energy": -0.698}, "volume_above_measured_percent": 3.2, "vCPU_hours": 0.35, "longest_run": "Our DFT code, r²SCAN+D3 relaxation (18 atoms, 18 k-points, 9 steps): 40 s on 4 vCPUs (Intel Xeon)"}, {"method": "r²SCAN+D4", "program": "our DFT code", "values": {"formation energy": -0.712}, "volume_above_measured_percent": 0.5, "vCPU_hours": 0.26, "longest_run": "Our DFT code, r²SCAN+D4 relaxation (18 atoms, 18 k-points, 7 steps): 35 s on 4 vCPUs (Intel Xeon)"}, {"method": "r²SCAN+rVV10", "program": "our DFT code", "values": {"formation energy": -0.683, "cohesive energy": 2.47}, "volume_above_measured_percent": -2.3, "vCPU_hours": 0.44, "longest_run": "Our DFT code, r²SCAN+rVV10 single point (18 atoms, 18 k-points, spin-polarised): 29 s on 4 vCPUs (Intel Xeon)"}, {"method": "r²SCAN-L", "program": "VASP 6.6.1", "notes": ["In our tests this functional took one or more elements, which it isn't run on, to energies that seem too low by over 0.1 eV per atom. A compound could do the same."], "values": {"formation energy": -0.69}, "volume_above_measured_percent": 2.7}, {"method": "SCAN", "program": "VASP 6.6.1", "values": {"formation energy": -0.679}, "volume_above_measured_percent": 0.8}, {"method": "r²SCAN+rVV10, corrected for spin–orbit coupling", "program": "our DFT code", "structure_from": "r²SCAN+rVV10", "spin_orbit_shift_from": {"formation energy": "r²SCAN+rVV10+SOC in our DFT code"}, "values": {"formation energy": -0.635}, "vCPU_hours": 0.24, "longest_run": "Our DFT code, r²SCAN+rVV10+SOC single point with band energies (18 atoms, 18 k-points, bands at 10 k-points): 29 s on 16 vCPUs (Intel Xeon)"}, {"method": "r²SCAN, corrected for spin–orbit coupling", "program": "our DFT code", "structure_from": "r²SCAN", "spin_orbit_shift_from": {"formation energy": "r²SCAN+SOC in our DFT code"}, "values": {"formation energy": -0.651}, "vCPU_hours": 0.21, "longest_run": "Our DFT code, r²SCAN+SOC single point with band energies (18 atoms, 18 k-points, with a search for the band edges over many further k-points): 35 s on 16 vCPUs (Intel Xeon)"}], "hybrid functionals": [{"method": "B3LYP", "program": "our DFT code", "values": {"formation energy": -0.681}, "volume_above_measured_percent": 18.3, "vCPU_hours": 1.0, "longest_run": "Our DFT code, B3LYP relaxation (18 atoms, 8 k-points, 6 steps): 74 s on 16 vCPUs (Intel Xeon)"}, {"method": "HSE06", "program": "our DFT code", "values": {"formation energy": -0.654}, "volume_above_measured_percent": 7.3, "vCPU_hours": 0.98, "longest_run": "Our DFT code, HSE06 relaxation (18 atoms, 8 k-points, 6 steps): 58 s on 16 vCPUs (Intel Xeon)"}, {"method": "HSE06", "program": "VASP 6.6.1", "values": {"formation energy": -0.67}, "volume_above_measured_percent": 7.7}, {"method": "HSE06+D3", "program": "our DFT code", "caution": "Some of these results are doubtful; see the notes after them.", "values": {"formation energy": -0.654}, "volume_above_measured_percent": -2.3, "vCPU_hours": 0.7, "longest_run": "Our DFT code, HSE06+D3 relaxation (18 atoms, 8 k-points, 6 steps): 53 s on 16 vCPUs (Intel Xeon)"}, {"method": "HSEsol", "program": "our DFT code", "values": {"formation energy": -0.628}, "volume_above_measured_percent": -2.1, "vCPU_hours": 2.1, "longest_run": "Our DFT code, HSEsol relaxation (18 atoms, 8 k-points, 5 steps): 3.5 min on 16 vCPUs (Intel Xeon)"}, {"method": "PBE0", "program": "our DFT code", "values": {"formation energy": -0.66}, "volume_above_measured_percent": 6.8, "vCPU_hours": 0.93, "longest_run": "Our DFT code, PBE0 relaxation (18 atoms, 8 k-points, 6 steps): 60 s on 16 vCPUs (Intel Xeon)"}, {"method": "r²SCAN0", "program": "our DFT code", "values": {"formation energy": -0.709}, "volume_above_measured_percent": 2.3, "vCPU_hours": 0.75, "longest_run": "Our DFT code, r²SCAN0 single point with band energies (18 atoms, 18 k-points, bands at 2 k-points): 52 s on 16 vCPUs (Intel Xeon)"}, {"method": "r²SCANh", "program": "our DFT code", "values": {"formation energy": -0.707}, "volume_above_measured_percent": 2.4, "vCPU_hours": 0.82, "longest_run": "Our DFT code, r²SCANh relaxation (18 atoms, 8 k-points, 4 steps): 45 s on 16 vCPUs (Intel Xeon)"}, {"method": "HSE06, corrected for spin–orbit coupling", "program": "our DFT code", "structure_from": "HSE06", "spin_orbit_shift_from": {"formation energy": "r²SCAN+SOC in our DFT code"}, "values": {"formation energy": -0.605}, "vCPU_hours": 0.79, "longest_run": "Our DFT code, HSE06+SOC single point with band energies (18 atoms, 8 k-points, bands at 1 k-point): 68 s on 32 vCPUs (AMD EPYC)"}]}, "notes_on_the_results": {"notes_on_several_methods": [{"methods": ["PBE+D3", "revPBE+D3", "r²SCAN+D3", "HSE06+D3"], "note": "D3's coefficients change steeply with this crystal's size, which may have given it a false cell, energy, modulus or magnetic order."}]}}